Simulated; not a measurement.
{"series": "desorption of a radical, as the crystal changes (reaction: H* → H(g); face: (001)-β2(2×4); cover of the other sites: none; other atom's group: nothing; at a surface As atom)", "what_changes": "the crystal", "about": "These values are gathered from the members' own records, and the series may have further members that aren't given here. A pair of members is compared in the methods that have both. The methods disagree on it if two put it in opposite orders, each by more than any stated margin, and it's otherwise too close to tell if one is within that margin. Signs are counted likewise. A percentage is null where the mean size is within the margin. Agreement between methods doesn't show that they're right.", "quantities": [{"quantity": "the desorption energy, in eV", "methods_and_checks": ["Plane-wave PAW DFT on slabs in the DFT code, with no zero-point terms. A learned potential proposed the structures, r²SCAN+rVV10 converged them, and any other method is a single point on those. Too few measurements were found to check this sort of step. Against the measured barrier to methyl's desorption from GaAs(001), whose face and coverage needn't be ours, r²SCAN+rVV10 was 0.37 eV too low (19% of its size). On the same structures the error was 0.26 eV (13%) in HSE06-D3(BJ), 0.36 eV (18%) in rev-vdW-DF2, 0.74 eV (38%) in RPBE. RPBE has no dispersion term, so can put a state that dispersion binds, as it does a large adsorbed molecule, far too high. The methods' agreement is therefore also counted without it."], "members": [{"member": "GaAs", "r²SCAN+rVV10": 1.8, "HSE06-D3(BJ)": 1.73, "rev-vdW-DF2": 1.82, "RPBE": 1.59}, {"member": "InAs", "r²SCAN+rVV10": 1.96, "HSE06-D3(BJ)": 1.9, "rev-vdW-DF2": 2.01, "RPBE": 1.79}], "agreement": {"margin": 0.03, "all methods but RPBE": {"on_each_member's_sign": {"agree": 2, "disagree": 0}, "on_each_pair's_order": {"agree": 1, "disagree": 0}}, "all methods": {"on_each_member's_sign": {"agree": 2, "disagree": 0}, "on_each_pair's_order": {"agree": 1, "disagree": 0}}, "HSE06-D3(BJ) against r²SCAN+rVV10": {"on_each_member's_sign": {"agree": 2, "disagree": 0}, "on_each_pair's_order": {"agree": 1, "disagree": 0}, "mean_difference": -0.065, "mean_absolute_difference_as_percent_of_the_mean_size": 3.5, "mean_absolute_difference_in_changes_between_members_as_percent_of_their_mean_size": 6.3}, "rev-vdW-DF2 against r²SCAN+rVV10": {"on_each_member's_sign": {"agree": 2, "disagree": 0}, "on_each_pair's_order": {"agree": 1, "disagree": 0}, "mean_difference": 0.035, "mean_absolute_difference_as_percent_of_the_mean_size": 1.9, "mean_absolute_difference_in_changes_between_members_as_percent_of_their_mean_size": 18.7}, "RPBE against r²SCAN+rVV10": {"on_each_member's_sign": {"agree": 2, "disagree": 0}, "on_each_pair's_order": {"agree": 1, "disagree": 0}, "mean_difference": -0.19, "mean_absolute_difference_as_percent_of_the_mean_size": 10.1, "mean_absolute_difference_in_changes_between_members_as_percent_of_their_mean_size": 25.0}}}]}